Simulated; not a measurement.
{"formula": "Y2CoGa", "space_group": "P4/mmm", "property": "altermagnetism and spin splitting", "method": {"name": "r²SCAN", "program": "dft", "known_error": "Its classing of a given order agreed with a second analysis for all 137 antiferromagnets in our tests, so it is as sure as the calculated order and structure."}, "notes": ["The remaining notes are on the crystal's structure and ground state.", "r²SCAN puts the magnetic metals Cr, Fe and Co too low in energy beside many of their compounds, so one that has been made can seem unstable, most of all where that element is among its competing phases.", "r²SCAN can give a metal moments that are too large, or that the real one lacks, and can choose the wrong order."], "structure": {"cell": {"a": 3.485, "c": 7.031}, "sites": [["Y", "2g", 0, 0, 0.2355], ["Co", "1c", 0.5, 0.5, 0], ["Ga", "1d", 0.5, 0.5, 0.5]], "relaxed_in": "r²SCAN", "starting_structure": "a calculated one from the Alexandria database"}, "values": {"is_altermagnet": false, "largest_spin_moment_within_a_sphere_μB": 1.59}, "ground_state": {"method": "r²SCAN", "program": "dft", "energy_above_hull_meV_per_atom": 44, "magnetic_order": "antiferromagnetic"}, "notes_on_the_results": {"notes": ["In the calculated order, spins are parallel out to 6.97 Å, and opposed in all of the Co–Co pairs at 7.03 Å and in none at 7.79 Å. The real crystal's pattern can be another.", "It isn't an altermagnet, since a translation takes one spin's atoms to the other's, which makes the two spins' bands the same at every k-point. None of the orders that were searched is one."]}}